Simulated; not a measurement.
{"formula": "RuIrPd", "space_group": "P3m1", "property": "relaxed structure and formation energy", "method": {"name": "r²SCAN", "program": "dft", "known_error": "On alloys and other crystals with few anions or none in our tests, it missed measured formation enthalpies by 0.05 eV per atom and volumes by 1.5% on average. Its competing phases and elements may have used any of our builds. Put on one zero, their energies agreed within 0.13 meV per atom in nine of ten, but about one magnetic run in fifty ended in another state."}, "notes": ["A learned potential took the relaxation's first steps, and DFT finished it. No distortion of lower symmetry was looked for, except any that an order of spins or orbitals brings, so the crystal may be unstable against one.", "The values with spin–orbit coupling rest on a further run, with no atom moved. All the others leave it out.", "The hull is built from a list of measured and predicted phases of these elements, in the same method. Most of those were relaxed by a learned potential and then loosely by DFT, which in a few left the potential's cell as it was.", "In our tests the cohesive energies of 22 transition metals missed by 0.4 eV per atom on average, and a compound carries its elements' errors in proportion.", "The states at the Fermi level are averaged over about 0.1 eV.", "A label such as Ru1 counts that element's sites, in the structure's order.", "The formation energy is relative to hcp Ru, fcc Ir and fcc Pd (ferromagnetic in r²SCAN, unlike the real metal; the moments lower that metal by about 10 meV per Pd atom).", "Our list of phases has no other structure of this formula, so none was compared."], "structure": {"cell": {"a": 2.715, "c": 13.328}, "sites": [["Ru", "1a", 0, 0, 0], ["Ru", "1b", "1/3", "2/3", 0.16], ["Ir", "1a", 0, 0, 0.319], ["Ir", "1c", "2/3", "1/3", 0.838], ["Pd", "1b", "1/3", "2/3", 0.6653], ["Pd", "1c", "2/3", "1/3", 0.4906]], "relaxed_in": "r²SCAN", "before_relaxation": {"source": "a calculated one from the Alexandria database", "space_group": "P3m1", "cell": {"a": 2.738, "c": 13.458}, "sites": [["Ru", "1a", 0, 0, 0], ["Ru", "1b", "1/3", "2/3", 0.1602], ["Ir", "1a", 0, 0, 0.3193], ["Ir", "1c", "2/3", "1/3", 0.838], ["Pd", "1b", "1/3", "2/3", 0.6657], ["Pd", "1c", "2/3", "1/3", 0.4906]]}}, "values": {"formation_energy_eV_per_atom": 0.017, "energy_above_hull_meV_per_atom": 51, "cohesive_energy_eV_per_atom": 5.82, "band_gap_eV": 0.0, "states_at_fermi_level_per_eV_per_atom": 1.04, "unenhanced_sommerfeld_coefficient_mJ_per_K2_per_mol_of_atoms": 2.46, "density_g_per_cm3": 15.6, "volume_Å3_per_atom": 14.18, "magnetic_order": "none", "formation_energy_with_spin_orbit_eV_per_atom": 0.009, "band_gap_with_spin_orbit_eV": 0.0, "states_at_fermi_level_with_spin_orbit_per_eV_per_atom": 1.05, "dimensions_of_bonding": 3, "is_polar": true, "nearest_neighbours_Å": {"Ru–Ir": 2.64, "Ru–Ru": 2.65, "Pd–Pd": 2.72}, "neighbours": {"Ru1": "9 Ru (3 at 2.65 and 6 at 2.72 Å) and 3 Ir at 2.67 Å [cuboctahedron]", "Ru2": "3 Ir at 2.64 Å and 9 Ru (3 at 2.65 and 6 at 2.72 Å) [anticuboctahedron]", "Ir1": "3 Ru at 2.64 Å, 6 Ir at 2.72 Å and 3 Pd at 2.77 Å [cuboctahedron]", "Ir2": "3 Ru at 2.67 Å, 6 Ir at 2.72 Å and 3 Pd at 2.78 Å [cuboctahedron]", "Pd1": "9 Pd (6 at 2.72 and 3 at 2.81 Å) and 3 Ir at 2.78 Å [anticuboctahedron]", "Pd2": "9 Pd (6 at 2.72 and 3 at 2.81 Å) and 3 Ir at 2.77 Å [cuboctahedron]"}, "lowest_mixture_of_other_formulas": [{"formula": "RuIr", "space_group": "Pmma", "share_of_atoms": 0.667, "formation_energy_eV_per_atom": -0.052, "structure_is_from": "our own calculations"}, {"formula": "Pd", "share_of_atoms": 0.333}], "energy_above_that_mixture_meV_per_atom": 51}, "notes_on_the_results": {"notes": ["No lower state came from starting with parallel or opposed spins."]}, "run_times": {"relaxation_and_ground_state": ["The learned potential PET-MAD, first guess at the structure, which DFT may not use (6 atoms): 12 s on 4 vCPUs (Intel Xeon).", "r²SCAN single point, 20 runs: from 6 s (6 atoms, 450 k-points, light settings) to 41 s (12 atoms, 225 k-points, spin-polarised, light settings) on 4 vCPUs, summing to 5.6 min.", "r²SCAN single point, 2 runs (12 atoms, spin-polarised, light settings): 17 s (288 k-points) and 26 s (384 k-points) on 16 vCPUs (AMD EPYC).", "r²SCAN relaxation (6 atoms, 576 k-points, 5 steps): 17 s on 4 vCPUs (AMD EPYC).", "r²SCAN relaxation (6 atoms, 972 k-points, 4 steps): 12 s on 16 vCPUs (AMD EPYC).", "r²SCAN single point with band energies (6 atoms, 588 k-points, bands at 231 k-points): 30 s on 4 vCPUs (AMD EPYC).", "r²SCAN single point with density of states (6 atoms, 324 k-points, 2,592-point k-mesh for the density of states): 21 s on 4 vCPUs (AMD EPYC).", "r²SCAN+SOC single point with density of states (6 atoms, 324 k-points, 2,592-point k-mesh for the density of states): 32 s on 16 vCPUs (Intel Xeon).", "Together these used 51 vCPU-minutes."]}}